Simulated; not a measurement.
{"formula": "AgCr5S8", "space_group": "P2_1/m", "property": "surface energy and band edges", "of": {"face": "(1 0 -1)", "termination": "2 S, with 2 Cr at 0.58 Å beneath it as cut"}, "method": {"name": "r²SCAN on a slab, with HSE06 for the band edges that are marked so", "program": "dft"}, "notes": ["The cut breaks 8.8 Cr–S (2.37 to 2.49 Å) bonds per nm², for the two new faces together.", "The slab is bare and stoichiometric. A learned potential (PET-OMat) chose its cut and starting positions, from which r²SCAN relaxed it, with its middle held.", "The remaining notes are on the crystal's structure and ground state.", "r²SCAN can choose the wrong magnetic order, or give one to a crystal that really has none."], "caution": "Some of these results are doubtful; see the notes after them.", "structure": {"cell": {"a": 5.951, "b": 6.94, "c": 12.467, "beta": 97.01}, "sites": [["Ag", "2e", 0.3515, 0.25, 0.5308], ["Cr", "2a", 0, 0, 0], ["Cr", "2e", 0.4584, 0.25, 0.7799], ["Cr", "2e", 0.5441, 0.25, 0.2221], ["Cr", "4f", 0.0788, 0.502, 0.2346], ["S", "2e", 0.1291, 0.25, 0.8859], ["S", "2e", 0.2587, 0.25, 0.3374], ["S", "2e", 0.7428, 0.25, 0.6597], ["S", "2e", 0.8708, 0.25, 0.115], ["S", "4f", 0.2512, -0.0006, 0.6764], ["S", "4f", 0.3582, 0.0008, 0.1116]], "relaxed_in": "r²SCAN", "starting_structure": "a calculated one from the Materials Project", "slab": {"atoms": 168, "thickness_A": 16.8, "surface_cell": {"a": 6.94, "b": 26.29, "gamma": 90.0}}}, "values": {"surface_energy_J_per_m2": null, "ionisation_energy_eV": null, "electron_affinity_eV": null}, "ground_state": {"method": "r²SCAN", "program": "dft", "energy_above_hull_meV_per_atom": 22, "magnetic_order": "antiferromagnetic", "kind_of_order_is_decided_in_this_method": false}, "notes_on_the_results": {"notes": ["The slab, or the cell that it's set against, may not have kept the crystal's state of spins and orbitals, since the slab has under a quarter of that cell's gap. So its figures are unreliable, and none is given as a value.", "The remaining notes are on the crystal's structure and ground state.", "The magnetic order is undecided, since the lowest states are too close to rank with confidence.", "Against the structure on which the magnetic orders were first compared, the lowest one's relaxation strains the crystal by up to 1.2% and shifts atoms by up to 0.10 Å.", "Without a U, the gap in r²SCAN of a compound with moments on an open d shell can be several times too narrow."], "on_the_method": {"known_error": "None applies, since it gives no value."}}, "run_times": {"this_property": ["The learned potential PET-OMat, first guess at the structure, which DFT may not use (56 atoms): 14 s on 4 vCPUs (AMD EPYC).", "The learned potential PET-OMat, screening and relaxations of candidate slabs, 5 runs: from 7 s (at most 96 atoms) to 12 min (at most 200 atoms, 12 faces) on 16 vCPUs (AMD EPYC), summing to 17 min.", "r²SCAN relaxation in a fixed cell, 7 runs (spin-polarised, cell with vacuum): from 26 s (56 atoms, 8 k-points, 5 steps) to 7.0 min (112 atoms, 18 k-points, 5 steps) on 16 vCPUs (AMD EPYC), summing to 17 min.", "r²SCAN single point, 12 runs (spin-polarised): from 16 s (56 atoms, 6 k-points, cell with vacuum) to 7.3 min (112 atoms, 40 k-points, cell with vacuum) on 16 vCPUs, summing to 28 min.", "r²SCAN single point with band energies, 5 runs (spin-polarised): from 20 s (56 atoms, 12 k-points, bands at 1 k-point) to 10 min (112 atoms, 40 k-points, bands at 14 k-points, cell with vacuum) on 16 vCPUs (AMD EPYC), summing to 23 min.", "HSE06 single point with band energies (56 atoms, 4 k-points, bands at 2 k-points, spin-polarised): 74 s on 32 vCPUs (AMD EPYC).", "HSE06 single point, 3 runs (spin-polarised, cell with vacuum): from 7.9 min (56 atoms, 6 k-points) to 17 min (112 atoms, 3 k-points) on 16 vCPUs (AMD EPYC), summing to 33 min.", "Together these used 32 vCPU-hours.", "These runs were for 3 cuts of its faces together."]}}